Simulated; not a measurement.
{"formula": "Cs5AgF6", "space_group": "C2/m", "property": "effective masses", "method": {"name": "r²SCAN without spin–orbit coupling or phonons, as the bare bands' conductivity masses, averaged over each edge's carriers at 300 K", "program": "The DFT code and BoltzTraP2 26.3.1", "known_error": "We have no test on bands as narrow as its holes', whose masses depend strongly on the functional, and whose real carriers often hop as small polarons, while in our tests the electrons' masses of 12 semiconductors were 8% off HSE06's."}, "notes": ["A carrier's mass is the harmonic mean over directions.", "The distance to the next band is the least at one k-point, among the states within 0.1 eV of the edge.", "A density-of-states mass gives the effective density of states at 300 K, and can lie under the conductivity mass where a band isn't parabolic.", "Values are capped at 50 mₑ. A heavier mass is only rough, and the interpolation's noise can make it far too light.", "Coordinates of k are in the reciprocal axes of the conventional cell.", "The remaining notes are on the crystal's structure and ground state.", "r²SCAN puts Cu's and Ag's filled d levels too high, so such a compound's gap is typically 1 to 2 eV too narrow, and can close."], "values": {"electron_mass_mₑ": 0.6, "electron_masses_by_direction_mₑ": {"at 4° from [10−1]": 0.56, "along b": 0.61, "at 3° from [101]": 0.63}, "electron_density_of_states_mass_mₑ": 0.58, "effective_density_of_conduction_states_at_300_K_per_cm3": 1.1e+19, "conduction_bottom_at": "Γ", "distance_to_the_next_conduction_band_eV": 1.79, "hole_mass_mₑ": "over 50", "hole_masses_by_direction_mₑ": {"at 14° from c": "over 50", "along b": "over 50", "at 14° from the normal to the bc plane": "over 50"}, "hole_density_of_states_mass_mₑ": 25, "effective_density_of_valence_states_at_300_K_per_cm3": 3.2e+21, "valence_top_at": "zone-boundary point k = (0, 1, 0.5)", "distance_to_the_next_valence_band_eV": 0.76}, "structure": {"cell": {"a": 7.176, "b": 12.595, "c": 7.128, "beta": 108.86}, "sites": [["Cs", "2a", 0, 0, 0], ["Cs", "4g", 0, 0.3402, 0], ["Cs", "4h", 0, 0.1734, 0.5], ["Ag", "2d", 0, 0.5, 0.5], ["F", "4i", 0.3047, 0, 0.6817], ["F", "8j", 0.2403, 0.1666, 0.2376]], "relaxed_in": "r²SCAN", "starting_structure": "a calculated one from the Alexandria database"}, "ground_state": {"method": "r²SCAN", "program": "dft", "energy_above_hull_meV_per_atom": 52, "magnetic_order": "none"}, "notes_on_the_results": {"notes": ["Holes, whose edge lies at the zone-boundary point k = (0, 1, 0.5): 56 mₑ at 14° from c, 120 along b and 140 at 14° from the normal to the bc plane, with a harmonic mean of 89. Their density-of-states mass, with all bands and valleys, is 25.4 mₑ. At the edge's own wavevector, the next band lies 0.84 eV lower. Among the states within 0.1 eV of the edge, that vertical distance falls to about 0.76 eV."]}, "run_times": {"this_property": ["r²SCAN single point with band energies, 5 runs (12 atoms, 36 k-points): from 10 s (bands at 99 k-points) to 28 s (bands at 320 k-points) on 16 vCPUs (Intel Xeon), summing to 84 s.", "BoltzTraP2, band interpolation and Boltzmann transport (12 atoms, 2 bands, 254 irreducible k-points): 2 s on 4 vCPUs (AMD EPYC).", "Together these used 23 vCPU-minutes."]}}